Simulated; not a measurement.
{"formula": "RbAgPaTe3", "space_group": "Cmcm", "property": "orbital make-up of the electronic states", "method": {"name": "r²SCAN+rVV10, with Löwdin's projections of the states", "program": "our DFT code", "known_error": "In our tests on 61 crystals, our DFT code and VASP agreed within 0.05 eV on a centre and 1 point on a share nine times in ten, but another choice of orbitals often changes a share by 10 to 60% of itself, and typically moves a centre by 0.1 eV, or by 0.3 for an early metal's d and 0.7 for a metal's p."}, "notes": ["Our DFT code projects the states on free atoms' orbitals, made orthogonal by Löwdin's method, and our own script averages over energy, so counts and shares are approximate.", "A shell's centre is the mean energy of the middle 80% of its filled states, over all its element's atoms, and its marks are the means around their 10% and 90% points. Its count includes its share of the bonds, so a formally empty shell has one too.", "Energies are from the valence-band top, and states are counted down to −12 eV, or −17 for Rb 4p, Pa 6d, Te 5s and Te 5p. A shell may have gaps between its marks, so its centre is a mean and needn't be a level. Weight in a distant band can pull a mark far out, and the centre too.", "In reality the 5f states of Pa are much changed by spin–orbit coupling and by correlation, which are left out, so their figures are only a rough guide.", "The shares of the highest filled and the lowest empty state are means over any states that are degenerate with them. Those within 0.3 eV can differ, since a flatter band nearby can outweigh that state.", "The rest of the states lies in shells that aren't named, such as most elements' outer s, or in no orbital, as between the atoms. Most metals' empty p shells aren't projected on, so their neighbours' counts and shares take in part of that weight.", "The d shell of Pa is wide enough to take in part of the neighbours' states, so its weight in the filled states can be too high.", "These states are calculated without spin–orbit coupling, which would split Rb 4p and Te 5p.", "The remaining notes are on the crystal's structure and ground state.", "Few compounds of Pa have been made, so a missing competing phase is likelier than usual.", "A partly filled 5f shell has several states in r²SCAN, and a calculation can end in one that is up to 0.1 eV per atom above the lowest, with another gap and another ranking of the magnetic orders.", "With moments on an open 5f shell, the gap in r²SCAN+rVV10 was typically one to two thirds of HSE06's in our tests, both without spin–orbit coupling, which may narrow them.", "With spin–orbit coupling a gap in r²SCAN+rVV10 is usually too narrow, so it needn't be nearer the real one than the gap without.", "r²SCAN+rVV10 can choose the wrong magnetic order, or give one to a crystal that really has none."], "caution": "The crystal's structure or ground state is in some doubt; see the notes after the results.", "structure": {"cell": {"a": 4.496, "b": 15.778, "c": 11.599}, "sites": [["Rb", "4c", 0, 0.2489, 0.25], ["Ag", "4c", 0, 0.5374, 0.25], ["Pa", "4a", 0, 0, 0], ["Te", "4c", 0, 0.93, 0.25], ["Te", "8f", 0, 0.3681, 0.5476]], "relaxed_in": "r²SCAN+rVV10", "starting_structure": "a calculated one from the Open Quantum Materials Database"}, "values": {"filled_shells": {"Rb 4p": {"electrons_per_atom": 6.0, "centre_eV": -11.74, "lower_mark_eV": -12.0, "upper_mark_eV": -11.2}, "Ag 4d": {"electrons_per_atom": 9.8, "centre_eV": -4.67, "lower_mark_eV": -5.1, "upper_mark_eV": -2.9}, "Pa 6d": {"electrons_per_atom": 2.6, "centre_eV": null, "lower_mark_eV": null, "upper_mark_eV": -1.8}, "Pa 5f": {"electrons_per_atom": 1.9, "centre_eV": -0.68, "lower_mark_eV": -2.5, "upper_mark_eV": 0.0}, "Te 5s": {"electrons_per_atom": 1.7, "centre_eV": -11.03, "lower_mark_eV": -11.8, "upper_mark_eV": -9.1}, "Te 5p": {"electrons_per_atom": 4.6, "centre_eV": -2.5, "lower_mark_eV": -4.5, "upper_mark_eV": -1.2}}, "shares_within_0.3_eV_of_the_valence_band_top_percent": {"Pa 5f": 98, "Te 5p": 1, "Ag 4d": 1}, "shares_within_0.3_eV_of_the_conduction_band_bottom_percent": {"Pa 5f": 82, "Pa 6d": 7, "Te 5p": 6, "Te 5s": 1, "the rest": 4}, "shares_of_the_highest_filled_state_percent": {"Pa 5f": 98, "Te 5p": 2, "Ag 4d": 1}, "shares_of_the_lowest_empty_state_percent": {"Pa 5f": 80, "Pa 6d": 13, "Te 5p": 3, "Te 5s": 1, "Ag 4d": 1, "the rest": 3}}, "ground_state": {"method": "r²SCAN+rVV10", "program": "our DFT code", "energy_above_hull_meV_per_atom": 0, "magnetic_order": "antiferromagnetic"}, "notes_on_the_results": {"notes": ["Part of Pa 6d lies far down, among the s bands, which pull its lower mark down to −10.7 eV, and can pull its centre too, which comes out at −3.75 eV, so neither is given as a value.", "The highest energy at which Rb 4p holds most of the states is −11.46 eV, with no empty range between that and the next filled states.", "The remaining notes are on the crystal's structure and ground state.", "The ground state's moments on protactinium are the spins alone, without the orbital moments that spin–orbit coupling brings. The real moments on protactinium, and their order, may be quite different, or they may vanish.", "The ground state's band edges weren't searched for again with spin–orbit coupling, so its gap with that may be too wide."]}, "run_times": {"this_property": ["Our DFT code, r²SCAN+rVV10 single point with density of states (24 atoms, 48 k-points, 245-point k-mesh for the density of states, spin-polarised): 18 min on 32 vCPUs (Intel Xeon)."]}}